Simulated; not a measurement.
{"formula": "LiFeAs2O7", "space_group": "C2", "property": "Bader charges", "method": {"name": "r²SCAN+U (U = 2.5 eV on Fe), with Bader's analysis of the density", "program": "our DFT code", "known_error": "In our tests on over 100 crystals, our DFT code's and VASP's mean charges of an element differed by 0.01 e in the median, and by about 0.3 e at most, in perchlorates, where our DFT code's match a calculation with all the electrons."}, "notes": ["A Bader charge is not an oxidation state: in a salt it's usually smaller, and in an alloy it also counts how the atoms share the space.", "Our own script averages the atoms' charges, and gives any maximum of the density on a bond between two like atoms of a non-metal or metalloid to those atoms.", "The remaining notes are on the crystal's structure and ground state.", "In our tests on oxides, the gap in r²SCAN with a U missed measured ones by 0.5 eV on average, and was about as often too wide as too narrow.", "r²SCAN+U can choose the wrong magnetic order, or give one to a crystal that really has none."], "structure": {"cell": {"a": 6.698, "b": 8.316, "c": 4.759, "beta": 104.14}, "sites": [["Li", "2a", 0, 0, 0], ["Fe", "2a", 0, 0.6231, 0], ["As", "4c", 0.2164, 0.2864, 0.4078], ["O", "2b", 0, 0.2065, 0.5], ["O", "4c", 0.1073, 0.8063, 0.2759], ["O", "4c", 0.169, 0.4666, 0.2564], ["O", "4c", 0.251, 0.6429, 0.8251]], "relaxed_in": "r²SCAN+U (U = 2.5 eV on Fe)", "starting_structure": "a calculated one from the Materials Project"}, "values": {"mean_charges_e": {"Li": 0.92, "Fe": 2.04, "As": 2.88, "O": -1.25}, "mean_basin_volumes_Å3": {"Li": 3.5, "Fe": 7.5, "As": 7.3, "O": 14.7}}, "ground_state": {"method": "r²SCAN+U", "program": "our DFT code", "energy_above_hull_meV_per_atom": 0, "magnetic_order": "antiferromagnetic"}, "run_times": {"this_property": ["Our DFT code, r²SCAN+U single point with Bader charges (22 atoms, 144 k-points, spin-polarised): 30 s on 16 vCPUs (AMD EPYC)."]}}